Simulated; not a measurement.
{"formula": "Os", "space_group": "P6_3/mmc", "property": "relaxed structure and ground state", "method": {"name": "vdW-DF2", "program": "VASP 6.6.1", "in_general": "The crystal is relaxed with density functional theory in VASP, a plane-wave PAW code, using vdW-DF2, a nonlocal van der Waals functional, with spin. DFT starts from a learned potential's guess (PET-MAD or PET-OMat) where that lies near the starting structure, and from the starting structure too where the guess goes far. A few collinear magnetic orders are tried wherever a moment survives, and the relaxation keeps the starting symmetry unless such an order lowers it. All this is at 0 K, for perfectly ordered crystals, without zero-point energy, spin–orbit coupling or a Hubbard U. VASP gives the energies, forces and stresses, and our own optimiser moves the atoms and the cell, with the stress corrected for the finite cutoff."}, "structure": {"cell": {"a": 2.822, "c": 4.448}, "sites": [["Os", "2c", "1/3", "2/3", 0.25]], "relaxed_in": "vdW-DF2", "starting_structure": "a measured one from the Crystallography Open Database", "before_relaxation": {"space_group": "P6_3/mmc", "cell": {"a": 2.734, "c": 4.32}, "sites": [["Os", "2c", "1/3", "2/3", 0.25]]}}, "values": {"volume_Å3_per_atom": 15.34, "density_g_per_cm3": 20.59, "formation_energy_eV_per_atom": 0.0, "band_gap_eV": 0.0, "magnetic_order": "none"}, "measured": ["Measured at an unlisted temperature: a = 2.734 Å and c = 4.320 Å (Zapiski Vserossijskogo Mineralogicheskogo Obshchestva 127, 41, 1998; COD 9017843). The relaxed volume is 9.7% larger."], "notes_on_the_results": {"notes": ["Relaxed Os: space group P6_3/mmc, 2 atoms in the primitive cell, 15.34 Å³ per atom, 20.59 g/cm³", "Neighbours: Os has 12 Os (6 at 2.76 and 6 at 2.82 Å) [anticuboctahedron].", "Formation energy: 0.000 eV per atom, from hcp Os (space group P6_3/mmc).", "Magnetism: no moments. No lower state came from starting with parallel or opposed spins.", "Band gap (vdW-DF2): none, so it is a metal. The density of states at the Fermi level, averaged over about 0.1 eV, is 0.70 per eV per atom."]}, "run_times": {"this_calculation": ["VASP, vdW-DF2 single point, 6 runs (light settings): from 18 s (2 atoms, 196 k-points, spin-polarised) to 50 s (2 atoms, 1,764 k-points, spin-polarised) on 16 vCPUs, summing to 3.5 min.", "The learned potential PET-OMat, finite-difference Hessian to precondition DFT's relaxation, 2 runs (2 atoms): 8 to 9 s each on 4 vCPUs (AMD EPYC).", "VASP, vdW-DF2 relaxation, 2 runs (2 atoms, 3 steps): 56 s (1,764 k-points) and 1.7 min (4,332 k-points) on 16 vCPUs (Intel Xeon).", "VASP, vdW-DF2 single point with band energies (2 atoms, 1,764 k-points, bands at 300 k-points): 36 s on 16 vCPUs (AMD EPYC).", "Together these used 1.8 vCPU-hours."]}}